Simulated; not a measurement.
{"fragment": "CH3CHCH2N(CH3)CH3", "formula": "C5H12N", "face": "Ni₂Al₃(10-11)", "about": "Part of a network of reactions for the thermal atomic layer deposition of Ni2Al3 on itself. The slab was cut from the crystal at rev-vdW-DF2's lattice (a = 4.023, c = 4.895 Å), and is 8.5 Å thick, with its lowest 56% of atoms held and Al outermost. In rev-vdW-DF2 it had the lowest surface energy of 27 endings of 9 low-index faces that aren't polar, each in its smallest cell, at chemical potentials midway between those of the film's equilibria with its two neighbouring solids. In rev-vdW-DF2's tests of this slab with Cl, CO and an adatom, a finer k-mesh than the energies' moved an energy of adsorption by up to 0.01 eV (0.9%), a wider cell (where the site was the same) by 0.01 eV (0.9%), and more held layers by 0.04 eV (2.9%), where the percentages are of those energies' mean size.", "method": "Plane-wave PAW DFT. rev-vdW-DF2 made the structures and vibrations, from starts that learned potentials proposed, and r²SCAN+rVV10, optB88-vdW and RPBE are single points on those structures. optB88-vdW is close kin to rev-vdW-DF2, so their agreement shows little, and RPBE has no dispersion, so it binds large fragments too weakly. A star marks what is adsorbed. Each fragment is alone in its cell on a clean face, where a film that grows is crowded and rough. Energies are electronic, with no zero-point energy unless they say so. The slab is Al60Ni30, with its lowest 50 atoms held, in a cell of 1.21 nm² by 25 Å, with a dipole correction. Its k-mesh is 2×2 shifted for structures and 3×3 for energies, which are extrapolated from a Gaussian smearing of 0.2 eV. Each energy had a search for lower electronic states. rev-vdW-DF2's also tested for a magnet, and the other methods have spin only where it found one. Free molecules and solids were relaxed in rev-vdW-DF2 too, in cells and meshes of their own, and each method has one cutoff for them and the slab. Atoms count as bonded within 1.22 times the sum of their covalent radii plus 0.1 Å, and hollows of different stacking aren't told apart. Wavenumbers are with the slab held still, so by the reduced mass the stretch of a bond to one of its atoms is too low, by up to about half where that atom is much the lighter.", "search": "The learned potential PET-MAD relaxed 112 starts, which were made by docking it at random sites. It then tried 96 changes to the lowest. Another learned potential relaxed 144 more starts. DFT relaxed 4 of the proposed structures.", "known_errors": ["Against 9 binding energies of H, O and small molecules on Ru, Rh and Ir, derived from measurements, the mean absolute error was 0.33 eV (29% of the mean size) in rev-vdW-DF2, 0.49 (43%) in r²SCAN+rVV10, 0.33 (29%) in optB88-vdW and 0.29 (25%) in RPBE. In rev-vdW-DF2, all of them were too strong. RPBE's error is mostly that of NH₃ and two alkanes, which it binds too weakly or not at all. In rev-vdW-DF2, 7 differences between them of over 0.2 eV (0.61 on average) were 25% off, and 100% had the right sign. So rev-vdW-DF2 missed our pass mark (0.2 eV and 25%, with differences under 50% off and 85% right in sign). Trends between faces are barely tested. No measured case had a halogen, a precursor or a large ligand, or was on Mo or a compound.", "A random 75 early fragments were searched again, about three times as hard and from another seed. In rev-vdW-DF2 that found a state over 0.1 eV lower (3% of a mean formation energy) in 6 of them, by at most 0.8 eV. The larger ones among them had had about 50 to 65 starts on PET-MAD, where later ones have 112."], "first_starts_that_became_something_else_on_PET-MAD": {"CH3CHCH2* + N(CH3)2*": 10, "CH3N(CH3)CH2CHCH2* + H*": 2, "CH3CHCHN(CH3)CH3* + H*": 1}, "formation_energy_eV": {"reaction": "5 CH4(g) + NH3(g) → CH3CHCH2N(CH3)CH3* + 5.5 H2(g)", "rev-vdW-DF2": 2.46, "r²SCAN+rVV10": 2.88, "optB88-vdW": 2.35, "RPBE": 4.5, "range": "2.15 eV, 71% of their mean size (0.53 eV without RPBE)", "signs": "agree"}, "in_rev-vdW-DF2": {"bonded": "C to 1 Al; N to 1 Al", "bonds_to_the_slab_Å": {"C5–Al(s)": [2.05], "N10–Al(s)": [2.16]}, "own_bonds_Å": {"C1–C5": 1.53, "C5–C7": 1.52, "C7–N10": 1.5, "N10–C11": 1.49, "N10–C15": 1.49}, "bader_charge_e": -0.88, "bader_charges_e": {"C1": 0.02, "C5": -0.55, "C7": 0.27, "N10": -1.11, "C11": 0.27, "C15": 0.28}, "work_function_eV": {"clean": 3.87, "with_it": 3.19}, "largest_move_of_a_slab_atom_Å": 0.34, "poses_and_their_eV_above_it_on_the_structures_mesh": [["C to 1 Al; N to 1 Al", 0.0], ["C to 1 Al; N to 1 Al", 0.06], ["C to 1 Al; N to 1 Al", 0.09]], "structure_Å": "C1 0.00 0.00 3.07; H2 -0.09 -0.17 4.16; H3 1.02 -0.29 2.78; H4 -0.08 1.09 2.89; C5 -1.06 -0.78 2.28; H6 -0.90 -1.86 2.50; C7 -2.42 -0.36 2.80; H8 -2.44 -0.34 3.91; H9 -2.65 0.67 2.46; N10 -3.59 -1.21 2.37; C11 -3.47 -2.55 3.01; H12 -2.59 -3.08 2.62; H13 -4.37 -3.14 2.77; H14 -3.38 -2.43 4.10; C15 -4.82 -0.57 2.92; H16 -4.73 -0.48 4.01; H17 -5.70 -1.18 2.66; H18 -4.94 0.43 2.48; Al(s) -0.88 -0.62 0.24; Al(s) -3.74 -1.40 0.23"}, "run_times": ["a search for a fragment's poses with the learned potential PET-MAD (108 atoms): 617 s on 16 vCPUs (AMD EPYC).", "relaxations with a learned potential, and not DFT (108 atoms): 19 s on one shared H100.", "rev-vdW-DF2 relaxation of a slab, 5 runs (90 to 108 atoms): 31 to 252 s each on 16 vCPUs (AMD EPYC, Intel Xeon).", "rev-vdW-DF2 single point on a slab, with a search for lower electronic states, 3 runs (90 to 108 atoms): 43 to 650 s each on 16 vCPUs (Intel Xeon).", "r²SCAN+rVV10 single point on a slab, with a search for lower electronic states, 2 runs (90 to 108 atoms): 135 to 151 s each on 16 vCPUs (AMD EPYC).", "optB88-vdW single point on a slab, with a search for lower electronic states, 2 runs (90 to 108 atoms): 32 to 107 s each on 16 vCPUs (AMD EPYC, Intel Xeon).", "RPBE single point on a slab, with a search for lower electronic states, 2 runs (90 to 108 atoms): 41 to 42 s each on 16 vCPUs (AMD EPYC).", "rev-vdW-DF2 force constants of an adsorbate by finite differences in the DFT code, 3 runs (108 atoms): 542 to 802 s each on 16 vCPUs (AMD EPYC, Intel Xeon)."]}